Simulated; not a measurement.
{"material": "CuPd(110) on Pd₂Si(0001) (Fe₂P structure)", "family": "metal films on silicides and a germanide", "design": {"metal": "CuPd(110)", "substrate": "Pd2Si(0001)"}, "interface": "CuPd(110) on Pd₂Si(0001) (Fe₂P structure)", "metal_structure": "caesium chloride", "model": "A clean film on a clean face, at 0 K. It is strained to a common cell with at least six of its atoms to a layer, and never to a smaller one or a multiple of that, even where the two lattices match, so it usually meets the face at many different sites. The work of adhesion is the work to part them, or twice the metal's surface energy if that is less. The contact angle follows from it by the Young–Dupré equation.", "method": "r²SCAN+rVV10 with PAW at 450 eV, in the DFT code. The learned potential PET-MAD searched for the face's reconstruction and the film's placing, and DFT relaxed the lowest that it found, with the ceramic's lower half held and the film's outer layers rigid. There is no dipole correction. Each material's crystal and surface energy, and an insulator's band edges, were calculated once beforehand, and aren't among this design's timed runs.", "check_against_measurements": {"summary": "No measurement of wetting was found for these crystals, so the values are unchecked. On insulating oxides and halides, the same method's changes were 0.73 J/m² off, against 0.84 for predicting none.", "properties": {}}, "known_limit": "The work to part is the strained film's, while the metal's surface energy is the unstrained one. The contact angle, the cap on the work of adhesion and any interface energy therefore mix the two, and may be biased where the strain changes the film's area by over 5%, as it does in this cell. The size of that bias wasn't calculated.", "warnings": ["The film is perfectly ordered, and none of its elements is let gather at a face. Its contact angle is only formal."], "work_of_adhesion_J_per_m2": 3.16, "work_to_part_J_per_m2": 3.16, "work_to_part_before_sides_relax_J_per_m2": 3.43, "work_to_part_by_PET_MAD_J_per_m2": 2.67, "given_back_as_sides_relax_J_per_m2": {"film": 0.13, "ceramic": 0.14}, "contact_angle_degrees": 52, "metal_surface_energy_J_per_m2": 1.95, "ceramic_surface_energy_mean_of_both_faces_J_per_m2": 1.91, "first_layer_above_highest_ceramic_atom_angstrom": 1.82, "first_layer_to_nearest_ceramic_atom": {"Cu–Pd": {"least_angstrom": 2.44, "mean_angstrom": 2.54, "film_atoms": 11, "film_atoms_near_the_least": 11, "near_means_within_angstrom": 0.35}, "Cu–Si": {"least_angstrom": 2.3, "mean_angstrom": 3.09, "film_atoms": 11, "film_atoms_near_the_least": 4, "near_means_within_angstrom": 0.35}, "Pd–Pd": {"least_angstrom": 2.55, "mean_angstrom": 2.68, "film_atoms": 11, "film_atoms_near_the_least": 11, "near_means_within_angstrom": 0.35}, "Pd–Si": {"least_angstrom": 2.28, "mean_angstrom": 2.85, "film_atoms": 11, "film_atoms_near_the_least": 7, "near_means_within_angstrom": 0.35}}, "in_the_top_angstrom_of_a_cell_of_the_bare_face": "1 Si and 3 Pd", "area_angstrom2": 144.6, "film_principal_strains": [0.0614, -0.0046], "angle_as_laid_between_film_shortest_in_plane_bond_and_face_shortest_repeat_degrees": 10.9, "k_mesh": [2, 2, 1], "crystals": ["Pd₂Si is indexed in P-62m, with a = 6.460 Å, c = 3.479 Å, as DFT relaxed it. It started from the Crystallography Open Database's entry 9017376, which PET-MAD relaxed first.", "CuPd is indexed in Pm-3m, with a = 2.966 Å, as DFT relaxed it. It started from the Crystallography Open Database's entry 9008813, which PET-MAD relaxed first."], "structure_relaxed_by_PET_MAD": {"cell_angstrom": [[-6.46, 11.189, 0.0], [-12.92, 0.0, 0.0], [0.0, 0.0, 28.055]], "elements": ["Pd", "Pd", "Pd", "Pd", "Pd", "Pd", "Pd", "Pd", "Pd", "Pd", "Pd", "Pd", "Si", "Si", "Si", "Si", "Si", "Si", "Si", "Si", "Pd", "Pd", "Pd", "Pd", "Pd", "Pd", "Pd", "Pd", "Pd", "Pd", "Pd", "Pd", "Si", "Si", "Si", "Si", "Pd", "Pd", "Pd", "Pd", "Pd", "Pd", "Pd", "Pd", "Pd", "Pd", "Pd", "Pd", "Si", "Si", "Si", "Si", "Si", "Si", "Si", "Si", "Pd", "Pd", "Pd", "Pd", "Pd", "Pd", "Pd", "Pd", "Pd", "Pd", "Pd", "Pd", "Si", "Si", "Si", "Si", "Pd", "Pd", "Pd", "Pd", "Pd", "Pd", "Pd", "Pd", "Pd", "Pd", "Pd", "Pd", "Si", "Si", "Si", "Si", "Si", "Si", "Si", "Si", "Pd", "Pd", "Pd", "Pd", "Pd", "Pd", "Pd", "Pd", "Pd", "Pd", "Pd", "Pd", "Si", "Si", "Si", "Si", "Pd", "Pd", "Pd", "Pd", "Pd", "Pd", "Pd", "Pd", "Pd", "Pd", "Pd", "Cu", "Cu", "Cu", "Cu", "Cu", "Cu", "Cu", "Cu", "Cu", "Cu", "Cu", "Pd", "Pd", "Pd", "Pd", "Pd", "Pd", "Pd", "Pd", "Pd", "Pd", "Pd", "Cu", "Cu", "Cu", "Cu", "Cu", "Cu", "Cu", "Cu", "Cu", "Cu", "Cu", "Pd", "Pd", "Pd", "Pd", "Pd", "Pd", "Pd", "Pd", "Pd", "Pd", "Pd", "Cu", "Cu", "Cu", "Cu", "Cu", "Cu", "Cu", "Cu", "Cu", "Cu", "Cu", "Pd", "Pd", "Pd", "Pd", "Pd", "Pd", "Pd", "Pd", "Pd", "Pd", "Pd", "Cu", "Cu", "Cu", "Cu", "Cu", "Cu", "Cu", "Cu", "Cu", "Cu", "Cu"], "positions_angstrom": [[-1.777, 0.001, 5.5], [-8.237, 0.001, 5.5], [-5.007, 5.595, 5.5], [-11.467, 5.595, 5.5], [-5.573, 1.537, 5.502], [-12.033, 1.537, 5.502], [-8.803, 7.131, 5.502], [-15.264, 7.131, 5.502], [-2.344, 4.056, 5.5], [-8.804, 4.056, 5.5], [-5.574, 9.65, 5.5], [-12.034, 9.65, 5.5], [-6.461, 3.729, 5.772], [-12.921, 3.729, 5.772], [-9.691, 9.323, 5.772], [-16.151, 9.323, 5.772], [-3.232, 1.864, 5.774], [-9.692, 1.864, 5.774], [-6.462, 7.459, 5.774], [-12.923, 7.459, 5.774], [-10.407, 11.187, 7.216], [-16.867, 11.187, 7.216], [-7.177, 5.592, 7.216], [-13.637, 5.592, 7.216], [-4.488, 3.417, 7.216], [-10.949, 3.417, 7.216], [-7.719, 9.012, 7.216], [-14.179, 9.012, 7.216], [-1.259, 2.177, 7.217], [-7.719, 2.177, 7.217], [-4.489, 7.771, 7.217], [-10.95, 7.771, 7.217], [-6.461, 11.189, 7.144], [-12.922, 11.189, 7.144], [-3.231, 5.594, 7.144], [-9.691, 5.594, 7.144], [-1.71, 0.0, 8.963], [-8.17, 0.0, 8.963], [-4.94, 5.595, 8.963], [-11.4, 5.595, 8.963], [-5.605, 1.481, 8.963], [-12.066, 1.481, 8.963], [-8.835, 7.075, 8.963], [-15.296, 7.075, 8.963], [-2.375, 4.114, 8.963], [-8.835, 4.114, 8.963], [-5.605, 9.709, 8.963], [-12.066, 9.709, 8.963], [-6.46, 3.73, 8.963], [-12.92, 3.73, 8.963], [-9.69, 9.324, 8.963], [-16.151, 9.324, 8.963], [-3.23, 1.865, 8.963], [-9.69, 1.865, 8.963], [-6.46, 7.46, 8.963], [-12.92, 7.46, 8.963], [-3.852, -0.066, 10.732], [-10.37, -0.07, 10.695], [-7.176, 5.52, 10.73], [-13.58, 5.636, 10.732], [-4.448, 3.36, 10.655], [-11.089, 3.442, 10.748], [-7.698, 8.973, 10.752], [-14.312, 9.022, 10.739], [-1.148, 2.214, 10.788], [-7.764, 2.256, 10.668], [-4.515, 7.817, 10.728], [-10.934, 7.828, 10.689], [0.074, 0.021, 10.774], [-6.555, -0.013, 10.694], [-3.187, 5.616, 10.699], [-9.722, 5.532, 10.747], [-8.086, 11.18, 12.527], [-14.718, 11.346, 12.505], [-4.899, 5.523, 12.357], [-11.404, 5.739, 12.515], [-5.618, 1.45, 12.263], [-11.867, 1.46, 12.635], [-8.84, 6.994, 12.444], [-15.338, 7.062, 12.491], [-15.298, 4.123, 12.427], [-8.93, 4.04, 12.579], [-18.526, 9.71, 12.54], [-12.138, 9.706, 12.371], [-6.507, 3.714, 12.423], [-12.89, 3.763, 12.554], [-9.645, 9.344, 12.494], [-16.168, 9.323, 12.551], [-3.2, 1.842, 12.516], [-9.654, 1.912, 13.662], [-6.439, 7.414, 12.552], [-12.973, 7.499, 12.804], [-4.035, 0.056, 14.032], [-10.333, -0.292, 14.323], [-7.035, 5.528, 14.076], [-13.73, 5.602, 14.18], [-4.545, 3.256, 14.053], [-11.14, 3.686, 14.244], [-7.718, 8.85, 14.109], [-14.282, 9.121, 14.14], [-1.209, 2.242, 14.096], [-7.36, 2.295, 14.185], [-4.564, 7.557, 14.19], [-10.835, 8.065, 14.121], [-6.445, 11.257, 14.464], [-12.934, 11.146, 14.224], [-3.351, 5.378, 14.359], [-9.693, 5.766, 14.46], [-6.98, 10.018, 16.395], [-9.838, 10.852, 16.506], [-5.1, 5.053, 16.144], [-6.287, 0.867, 16.322], [-8.256, 5.95, 16.381], [-9.319, 1.814, 16.1], [-11.057, 6.691, 16.361], [-12.308, 2.685, 16.386], [-13.75, 7.697, 16.339], [-2.329, 3.968, 16.069], [-16.94, 9.033, 16.375], [-1.474, 1.278, 16.399], [-4.167, 2.228, 16.355], [-6.174, 7.507, 16.234], [-7.184, 3.536, 16.363], [-9.079, 8.404, 16.285], [-10.152, 4.244, 16.47], [-11.979, 9.508, 16.03], [-13.03, 5.144, 16.506], [-14.814, 10.478, 16.294], [-3.07, 6.62, 16.312], [-17.857, 11.504, 16.493], [0.049, 0.793, 18.467], [-2.85, 1.764, 18.456], [-4.617, 6.902, 18.361], [-5.767, 2.797, 18.382], [-7.547, 7.86, 18.388], [-8.67, 3.783, 18.436], [-10.552, 8.863, 18.344], [-11.622, 4.714, 18.489], [-13.355, 9.857, 18.331], [-14.637, 5.84, 18.395], [-16.293, 10.892, 18.413], [-8.418, 10.36, 18.49], [-11.377, 11.446, 18.431], [-6.61, 5.325, 18.335], [-7.844, 1.263, 18.344], [-9.625, 6.342, 18.471], [-10.704, 2.205, 18.353], [-12.512, 7.25, 18.462], [-13.8, 3.346, 18.339], [-15.411, 8.364, 18.336], [-3.734, 4.311, 18.314], [-5.494, 9.424, 18.423], [-6.949, 9.893, 20.458], [-9.886, 10.91, 20.458], [-5.188, 4.807, 20.458], [-6.362, 0.738, 20.458], [-8.124, 5.824, 20.458], [-9.298, 1.756, 20.458], [-11.06, 6.842, 20.458], [-12.235, 2.773, 20.458], [-13.997, 7.859, 20.458], [-2.251, 3.79, 20.458], [-16.933, 8.876, 20.458], [-1.37, 1.247, 20.458], [-4.306, 2.264, 20.458], [-6.068, 7.35, 20.458], [-7.243, 3.281, 20.458], [-9.005, 8.367, 20.458], [-10.179, 4.298, 20.458], [-11.941, 9.385, 20.458], [-13.116, 5.316, 20.458], [-14.878, 10.402, 20.458], [-3.132, 6.333, 20.458], [-17.814, 11.419, 20.458], [0.098, 0.738, 22.555], [-2.838, 1.756, 22.555], [-4.6, 6.842, 22.555], [-5.775, 2.773, 22.555], [-7.537, 7.859, 22.555], [-8.711, 3.79, 22.555], [-10.473, 8.876, 22.555], [-11.648, 4.807, 22.555], [-13.41, 9.893, 22.555], [-14.584, 5.824, 22.555], [-16.346, 10.91, 22.555], [-8.418, 10.402, 22.555], [-11.354, 11.419, 22.555], [-6.656, 5.316, 22.555], [-7.83, 1.247, 22.555], [-9.592, 6.333, 22.555], [-10.767, 2.264, 22.555], [-12.529, 7.35, 22.555], [-13.703, 3.281, 22.555], [-15.465, 8.367, 22.555], [-3.719, 4.298, 22.555], [-5.481, 9.385, 22.555]]}, "structure_relaxed_by_DFT": {"cell_angstrom": [[-6.46, 11.189, 0.0], [-12.92, 0.0, 0.0], [0.0, 0.0, 28.055]], "elements": ["Pd", "Pd", "Pd", "Pd", "Pd", "Pd", "Pd", "Pd", "Pd", "Pd", "Pd", "Pd", "Si", "Si", "Si", "Si", "Si", "Si", "Si", "Si", "Pd", "Pd", "Pd", "Pd", "Pd", "Pd", "Pd", "Pd", "Pd", "Pd", "Pd", "Pd", "Si", "Si", "Si", "Si", "Pd", "Pd", "Pd", "Pd", "Pd", "Pd", "Pd", "Pd", "Pd", "Pd", "Pd", "Pd", "Si", "Si", "Si", "Si", "Si", "Si", "Si", "Si", "Pd", "Pd", "Pd", "Pd", "Pd", "Pd", "Pd", "Pd", "Pd", "Pd", "Pd", "Pd", "Si", "Si", "Si", "Si", "Pd", "Pd", "Pd", "Pd", "Pd", "Pd", "Pd", "Pd", "Pd", "Pd", "Pd", "Pd", "Si", "Si", "Si", "Si", "Si", "Si", "Si", "Si", "Pd", "Pd", "Pd", "Pd", "Pd", "Pd", "Pd", "Pd", "Pd", "Pd", "Pd", "Pd", "Si", "Si", "Si", "Si", "Pd", "Pd", "Pd", "Pd", "Pd", "Pd", "Pd", "Pd", "Pd", "Pd", "Pd", "Cu", "Cu", "Cu", "Cu", "Cu", "Cu", "Cu", "Cu", "Cu", "Cu", "Cu", "Pd", "Pd", "Pd", "Pd", "Pd", "Pd", "Pd", "Pd", "Pd", "Pd", "Pd", "Cu", "Cu", "Cu", "Cu", "Cu", "Cu", "Cu", "Cu", "Cu", "Cu", "Cu", "Pd", "Pd", "Pd", "Pd", "Pd", "Pd", "Pd", "Pd", "Pd", "Pd", "Pd", "Cu", "Cu", "Cu", "Cu", "Cu", "Cu", "Cu", "Cu", "Cu", "Cu", "Cu", "Pd", "Pd", "Pd", "Pd", "Pd", "Pd", "Pd", "Pd", "Pd", "Pd", "Pd", "Cu", "Cu", "Cu", "Cu", "Cu", "Cu", "Cu", "Cu", "Cu", "Cu", "Cu"], "positions_angstrom": [[-1.777, 0.001, 5.5], [-8.237, 0.001, 5.5], [-5.007, 5.595, 5.5], [-11.467, 5.595, 5.5], [-5.573, 1.537, 5.502], [-12.033, 1.537, 5.502], [-8.803, 7.131, 5.502], [-15.264, 7.131, 5.502], [-2.344, 4.056, 5.5], [-8.804, 4.056, 5.5], [-5.574, 9.65, 5.5], [-12.034, 9.65, 5.5], [-6.461, 3.729, 5.772], [-12.921, 3.729, 5.772], [-9.691, 9.323, 5.772], [-16.151, 9.323, 5.772], [-3.232, 1.864, 5.774], [-9.692, 1.864, 5.774], [-6.462, 7.459, 5.774], [-12.923, 7.459, 5.774], [-10.407, 11.187, 7.216], [-16.867, 11.187, 7.216], [-7.177, 5.592, 7.216], [-13.637, 5.592, 7.216], [-4.488, 3.417, 7.216], [-10.949, 3.417, 7.216], [-7.719, 9.012, 7.216], [-14.179, 9.012, 7.216], [-1.259, 2.177, 7.217], [-7.719, 2.177, 7.217], [-4.489, 7.771, 7.217], [-10.95, 7.771, 7.217], [-6.461, 11.189, 7.144], [-12.922, 11.189, 7.144], [-3.231, 5.594, 7.144], [-9.691, 5.594, 7.144], [-1.71, 0.0, 8.963], [-8.17, 0.0, 8.963], [-4.94, 5.595, 8.963], [-11.4, 5.595, 8.963], [-5.605, 1.481, 8.963], [-12.066, 1.481, 8.963], [-8.835, 7.075, 8.963], [-15.296, 7.075, 8.963], [-2.375, 4.114, 8.963], [-8.835, 4.114, 8.963], [-5.605, 9.709, 8.963], [-12.066, 9.709, 8.963], [-6.46, 3.73, 8.963], [-12.92, 3.73, 8.963], [-9.69, 9.324, 8.963], [-16.151, 9.324, 8.963], [-3.23, 1.865, 8.963], [-9.69, 1.865, 8.963], [-6.46, 7.46, 8.963], [-12.92, 7.46, 8.963], [-3.856, -0.058, 10.699], [-10.367, -0.11, 10.673], [-7.173, 5.51, 10.706], [-13.594, 5.664, 10.721], [-4.456, 3.36, 10.629], [-11.114, 3.47, 10.735], [-7.675, 8.966, 10.744], [-14.336, 9.042, 10.729], [-1.137, 2.218, 10.761], [-7.733, 2.278, 10.648], [-4.521, 7.809, 10.708], [-10.935, 7.822, 10.656], [0.068, 0.011, 10.757], [-6.544, -0.001, 10.67], [-3.198, 5.615, 10.68], [-9.716, 5.541, 10.724], [-8.082, 11.181, 12.5], [-14.709, 11.366, 12.44], [-4.898, 5.515, 12.333], [-11.391, 5.752, 12.481], [-5.604, 1.45, 12.237], [-11.862, 1.45, 12.559], [-8.84, 7.0, 12.399], [-15.366, 7.061, 12.477], [-15.309, 4.12, 12.378], [-8.928, 4.055, 12.539], [-18.514, 9.713, 12.517], [-12.128, 9.698, 12.305], [-6.492, 3.712, 12.35], [-12.906, 3.777, 12.462], [-9.649, 9.341, 12.403], [-16.157, 9.332, 12.481], [-3.189, 1.839, 12.448], [-9.656, 1.921, 13.584], [-6.434, 7.41, 12.468], [-12.991, 7.489, 12.64], [-4.019, 0.028, 13.946], [-10.294, -0.282, 14.251], [-7.03, 5.548, 14.002], [-13.718, 5.598, 14.083], [-4.52, 3.249, 13.996], [-11.172, 3.66, 14.144], [-7.724, 8.851, 14.026], [-14.242, 9.116, 14.057], [-1.194, 2.269, 14.027], [-7.364, 2.311, 14.114], [-4.594, 7.565, 14.126], [-10.835, 8.068, 14.053], [-6.424, 11.286, 14.4], [-12.922, 11.146, 14.138], [-3.342, 5.382, 14.3], [-9.724, 5.769, 14.389], [-6.996, 10.012, 16.289], [-9.829, 10.836, 16.38], [-5.124, 5.074, 16.031], [-6.305, 0.856, 16.227], [-8.274, 5.914, 16.277], [-9.317, 1.828, 16.015], [-11.067, 6.67, 16.264], [-12.31, 2.669, 16.276], [-13.769, 7.682, 16.214], [-2.335, 3.945, 15.981], [-16.966, 9.029, 16.272], [-1.48, 1.268, 16.288], [-4.184, 2.196, 16.237], [-6.214, 7.506, 16.099], [-7.175, 3.526, 16.27], [-9.074, 8.368, 16.183], [-10.188, 4.238, 16.353], [-11.978, 9.48, 15.95], [-13.038, 5.13, 16.379], [-14.847, 10.486, 16.168], [-3.085, 6.613, 16.226], [-17.86, 11.497, 16.389], [0.037, 0.786, 18.331], [-2.859, 1.785, 18.31], [-4.649, 6.904, 18.219], [-5.762, 2.788, 18.243], [-7.54, 7.864, 18.24], [-8.687, 3.778, 18.29], [-10.565, 8.866, 18.203], [-11.628, 4.737, 18.35], [-13.379, 9.869, 18.183], [-14.639, 5.826, 18.256], [-16.291, 10.902, 18.273], [-8.433, 10.366, 18.361], [-11.372, 11.438, 18.292], [-6.625, 5.312, 18.212], [-7.849, 1.266, 18.22], [-9.622, 6.357, 18.344], [-10.726, 2.211, 18.231], [-12.534, 7.27, 18.327], [-13.786, 3.342, 18.218], [-15.429, 8.355, 18.205], [-3.753, 4.324, 18.175], [-5.495, 9.436, 18.296], [-6.96, 9.894, 20.3], [-9.896, 10.911, 20.3], [-5.198, 4.808, 20.3], [-6.373, 0.739, 20.3], [-8.134, 5.825, 20.3], [-9.309, 1.756, 20.3], [-11.071, 6.842, 20.3], [-12.246, 2.773, 20.3], [-14.008, 7.859, 20.3], [-2.262, 3.79, 20.3], [-16.944, 8.877, 20.3], [-1.381, 1.247, 20.3], [-4.317, 2.264, 20.3], [-6.079, 7.351, 20.3], [-7.254, 3.282, 20.3], [-9.015, 8.368, 20.3], [-10.19, 4.299, 20.3], [-11.952, 9.385, 20.3], [-13.126, 5.316, 20.3], [-14.888, 10.402, 20.3], [-3.142, 6.333, 20.3], [-17.825, 11.42, 20.3], [0.088, 0.739, 22.397], [-2.849, 1.756, 22.397], [-4.611, 6.842, 22.397], [-5.785, 2.773, 22.397], [-7.547, 7.859, 22.397], [-8.722, 3.79, 22.397], [-10.484, 8.876, 22.397], [-11.658, 4.808, 22.397], [-13.42, 9.894, 22.397], [-14.595, 5.825, 22.397], [-16.357, 10.911, 22.397], [-8.428, 10.402, 22.397], [-11.365, 11.42, 22.397], [-6.666, 5.316, 22.397], [-7.841, 1.247, 22.397], [-9.603, 6.334, 22.397], [-10.777, 2.265, 22.397], [-12.539, 7.351, 22.397], [-13.714, 3.282, 22.397], [-15.476, 8.368, 22.397], [-3.73, 4.299, 22.397], [-5.492, 9.385, 22.397]]}, "notes_on_the_results": {"warnings": ["The ceramic's top, from which the height is taken, is at its highest Si, and 0.23 Å above the bare face's. Of the atoms in its outer 1 Å, 4 of 5 Si have risen by 0.13 to 0.95 Å, 1 of 12 Pd has risen by 0.18 Å and 1 of 12 Pd has sunk by 0.12 Å. The rest have kept their heights within 0.1 Å."]}, "run_times": ["search of a film's placings with PET-MAD (196 atoms): 199 s on 16 vCPUs (AMD EPYC).", "r²SCAN+rVV10 relaxation of a slab, 5 runs (88 to 196 atoms): 70 to 772 s each on 16 vCPUs (AMD EPYC, Intel Xeon)."]}